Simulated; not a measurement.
{"formula": "In7IrVO8", "space_group": "F-43m", "property": "dielectric response", "method": {"name": "r²SCAN+U (U = 1 eV on V) finite displacements for the vibrations and the Born charges, by forces and Berry phases, and HSE06 perturbation theory for the electronic permittivity, at 0 K, in its magnetic order and averaged over that order's domains", "program": "dft", "known_error": "In our tests of this method on magnetic insulators in which HSE06 gave a value, most of them with a U, the electronic permittivity was typically 5% from the measured one (12 crystals, whose mean errors reached 10%), and the static one typically 7% (15, many measured at room temperature, whose mean errors reached 21%)."}, "notes": ["Perturbation theory here doesn't take r²SCAN with spin, so the electronic permittivity is HSE06's, on the same structure.", "The indices and the reflectance, at normal incidence, hold well below the gap and above the vibrations, and the polarisability is by Clausius and Mossotti's relation.", "Tensors have x along a and y in the plane of a and b, and a Born tensor is that of the atom at its site's listed position, with a row for each direction of the field. An element's sites are numbered in the structure's order.", "The listed frequencies are harmonic, at Γ and transverse, with each degenerate set given once. Stability away from Γ wasn't calculated.", "The static permittivity is for a cell that keeps its shape, so it leaves out any part from a piezoelectric strain.", "The values leave out spin–orbit coupling.", "The remaining notes are on the crystal's structure and ground state.", "r²SCAN can choose the wrong magnetic order, or give one to a crystal that really has none."], "caution": "Some of these results are doubtful; see the notes after them.", "values": {"static_permittivity": 18.0, "electronic_permittivity": 6.17, "ionic_permittivity": 11.8, "refractive_index": 2.48, "principal_refractive_indices": [2.484, 2.484, 2.484], "birefringence": 0.0, "reflectance_below_the_gap": 0.181, "electronic_polarisability_Å3_per_formula_unit": 39.9, "static_permittivity_tensor": [[18.0, 0, 0], [0, 18.0, 0], [0, 0, 18.0]], "electronic_permittivity_tensor": [[6.17, 0, 0], [0, 6.17, 0], [0, 0, 6.17]], "born_charges_e": [{"site": "In1", "mean": 3.29}, {"site": "In2", "mean": 3.1, "tensor": [[3.24, 0, 0], [0, 3.03, 0.05], [0, 0.05, 3.03]]}, {"site": "Ir", "mean": -3.47}, {"site": "V", "mean": 3.89}, {"site": "O1", "mean": -2.8, "tensor": [[-2.8, -0.33, -0.33], [-0.33, -2.8, -0.33], [-0.33, -0.33, -2.8]]}, {"site": "O2", "mean": -2.78, "tensor": [[-2.78, 0.4, 0.4], [0.4, -2.78, 0.4], [0.4, 0.4, -2.78]]}], "infrared_active_frequencies_cm-1": [83, 117, 188, 195, 238, 327, 381, 441, 607], "permittivity_that_each_adds": [0.04, 2.6, 3.73, 0.14, 0.28, 1.87, 2.77, 0.01, 0.37], "other_optical_frequencies_cm-1": [64, 99, 174, 238, 243, 286, 384, 426, 502, 708], "highest_polar_longitudinal_frequency_cm-1": 639}, "structure": {"cell": {"a": 10.186}, "sites": [["In", "4a", 0, 0, 0], ["In", "24g", 0.5009, 0.25, 0.25], ["Ir", "4c", 0.25, 0.25, 0.25], ["V", "4b", 0.5, 0.5, 0.5], ["O", "16e", 0.6023, 0.6023, 0.6023], ["O", "16e", 0.8801, 0.8801, 0.8801]], "relaxed_in": "r²SCAN", "starting_structure": "a calculated one from the Open Quantum Materials Database"}, "ground_state": {"method": "r²SCAN", "program": "dft", "energy_above_hull_meV_per_atom": 0, "magnetic_order": "antiferromagnetic", "kind_of_order_is_decided_in_this_method": false}, "notes_on_the_results": {"notes": ["In r²SCAN the gap is under 0.3 eV, so the crystal was relaxed again in r²SCAN+U, with a U of 1 eV on V. These results are for that crystal, and the structure that is given is the one from which it began. The new cell is the same size, and its gap on the k-mesh is 0.68 eV.", "Of the 11.8 that the ions add to the mean permittivity, 3.73 comes from the vibration at 188 cm⁻¹ (kinetic energy 37% V, 32% O and 31% In), 2.77 from that at 381 cm⁻¹ (92% O) and 2.60 from that at 117 cm⁻¹ (67% In and 27% Ir). The polar vibrations' mean frequency, weighted by what each adds and taken over inverse squares, is 185 cm⁻¹.", "The lowest optical vibration's kinetic energy is 97% In, and the highest one's 100% O.", "Where the gap without exact exchange is narrow or closed, as it is here, HSE06's electronic permittivity can be far off.", "For comparison, the crystal was relaxed again and calculated wholly in PBEsol, with a U of 2.4 eV on V. Against the new cell's, its volume there is 0.4% smaller. Its gap on the k-mesh is then 0.40 eV. That gives a mean electronic permittivity of 7.76 and a static one of 19.9, with the lowest vibration at 62 cm⁻¹. That relaxation, and any run in PBEsol with phonons or Berry phases, count in this record's times, but not in its values.", "The remaining notes are on the crystal's structure and ground state.", "The magnetic order is undecided, since the orders that were compared may have ended in different structures or states.", "A distortion to a lower symmetry shifts atoms by up to 0.04 Å, which is averaged out in the structure that is given.", "The ground state's band edges weren't searched for again with spin–orbit coupling, so its gap with that may be too wide.", "Without a U, the gap in r²SCAN of a compound with moments on an open d shell can be several times too narrow."]}, "run_times": {"this_property": ["r²SCAN+U single point, 3 runs (34 atoms, spin-polarised): from 14 s (32 k-points) to 72 s (128 k-points) on 16 vCPUs, summing to 1.8 min.", "r²SCAN+U search for the lowest filling of the orbitals (34 atoms, 4 k-points, spin-polarised, light settings): 73 s on 4 vCPUs (Intel Xeon).", "r²SCAN+U relaxation, 2 runs (34 atoms, spin-polarised): 45 s (72 k-points, 2 steps) and 49 s (32 k-points, 8 steps) on 16 vCPUs.", "r²SCAN+U single point with band energies, 2 runs (34 atoms, 72 k-points, spin-polarised): 61 s (bands at 12 k-points) and 4.0 min (bands at 67 k-points) on 16 vCPUs (Intel Xeon).", "r²SCAN+U finite-difference Γ-point phonons with their ground state (34 atoms, 72 k-points, spin-polarised): 1.8 h on 16 vCPUs (Intel Xeon).", "r²SCAN+U single point with Berry-phase polarisation, 29 runs (34 atoms, 100 k-points, spin-polarised): 82 s to 4.4 min each on 16 vCPUs, summing to 64 min.", "HSE06 single point (34 atoms, 3×3×3 k-mesh, spin-polarised): 16 min on 16 vCPUs (AMD EPYC).", "HSE06 DFPT permittivity and Born charges with their ground state (34 atoms, 3×3×3 k-mesh, further k-points of its own for the field's response, spin-polarised): 32 min on 32 vCPUs (AMD EPYC).", "PBEsol+U single point, 2 runs (34 atoms, 32 k-points, spin-polarised): 51 to 98 s each on 4 vCPUs (Intel Xeon).", "PBEsol+U single point (34 atoms, 128 k-points, spin-polarised): 51 s on 16 vCPUs (AMD EPYC).", "PBEsol+U search for the lowest filling of the orbitals (34 atoms, 4 k-points, spin-polarised, light settings): 1.9 min on 4 vCPUs (Intel Xeon).", "PBEsol+U relaxation, 2 runs (34 atoms, spin-polarised): 32 s (72 k-points, 2 steps) and 38 s (32 k-points, 6 steps) on 16 vCPUs (AMD EPYC).", "PBEsol+U single point with band energies, 2 runs (34 atoms, 72 k-points, spin-polarised): 33 s (bands at 16 k-points) and 59 s (bands at 73 k-points) on 16 vCPUs (AMD EPYC).", "PBEsol+U DFPT Γ-point phonons, permittivity and Born charges with their ground state (34 atoms, 72 k-points, further k-points of its own for the field's response, spin-polarised): 15 min on 16 vCPUs (AMD EPYC).", "Together these used 75 vCPU-hours."]}}